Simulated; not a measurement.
{"formula": "Zr2SeS2", "space_group": "C2/c", "property": "relaxed structure and formation energy", "method": {"name": "r²SCAN", "program": "dft", "known_error": "On compounds other than oxides and halides in our tests, it missed measured formation enthalpies by 0.06 eV per atom and volumes by 1.6% on average. Its competing phases and elements may have used any of our builds. Put on one zero, their energies agreed within 0.13 meV per atom in nine of ten, but about one magnetic run in fifty ended in another state."}, "notes": ["A learned potential took the relaxation's first steps, and DFT finished it. No distortion of lower symmetry was looked for, except any that an order of spins or orbitals brings, so the crystal may be unstable against one.", "The hull is built from a list of measured and predicted phases of these elements, in the same method. Most of those were relaxed by a learned potential and then loosely by DFT, which in a few left the potential's cell as it was.", "In our tests the cohesive energies of 22 transition metals missed by 0.4 eV per atom on average, and a compound carries its elements' errors in proportion.", "The states at the Fermi level are averaged over about 0.1 eV.", "A label such as S1 counts that element's sites, in the structure's order.", "Our list of phases has no other structure of this formula, so none was compared."], "structure": {"cell": {"a": 6.419, "b": 11.035, "c": 6.402, "beta": 110.39}, "sites": [["Zr", "8f", 0.2378, 0.0876, 0.0029], ["Se", "4e", 0, 0.4055, 0.25], ["S", "4e", 0, 0.0866, 0.25], ["S", "4e", 0, 0.7482, 0.25]], "relaxed_in": "r²SCAN", "before_relaxation": {"source": "a calculated one from the Alexandria database", "space_group": "C2/c", "cell": {"a": 6.446, "b": 11.066, "c": 6.406, "beta": 110.63}, "sites": [["Zr", "8f", 0.2374, 0.0866, 0.0026], ["Se", "4e", 0, 0.4029, 0.25], ["S", "4e", 0, 0.0891, 0.25], ["S", "4e", 0, 0.7479, 0.25]]}}, "values": {"formation_energy_eV_per_atom": -1.741, "energy_above_hull_meV_per_atom": 38, "cohesive_energy_eV_per_atom": 5.7, "band_gap_eV": 0.0, "states_at_fermi_level_per_eV_per_atom": 0.48, "unenhanced_sommerfeld_coefficient_mJ_per_K2_per_mol_of_atoms": 1.12, "density_g_per_cm3": 5.09, "volume_Å3_per_atom": 21.26, "magnetic_order": "none", "dimensions_of_bonding": 3, "is_polar": false, "nearest_neighbours_Å": {"Zr–S": 2.55, "Zr–Se": 2.71}, "neighbours": {"Zr": "4 S (2 at 2.55, 1 at 2.57 and 1 at 2.63 Å) and 2 Se at 2.71 and 2.74 Å [ZrS₄Se₂ octahedron, angles 86 to 92°]", "Se": "4 Zr (2 at 2.71 and 2 at 2.74 Å)", "S1": "4 Zr (2 at 2.55 and 2 at 2.63 Å)", "S2": "4 Zr (2 at 2.55 and 2 at 2.57 Å)"}, "shortest_distances_of_other_pairs_Å": {"Zr–Zr": 3.59}, "lowest_mixture_of_other_formulas": [{"formula": "Zr2S3", "space_group": "C2/m", "share_of_atoms": 0.5, "formation_energy_eV_per_atom": -1.866, "structure_is_by_analogy": true}, {"formula": "ZrSe2", "space_group": "P-3m1", "share_of_atoms": 0.3, "formation_energy_eV_per_atom": -1.577, "structure_is_from": "the Materials Project"}, {"formula": "ZrS", "space_group": "P-6m2", "share_of_atoms": 0.2, "formation_energy_eV_per_atom": -1.859, "structure_is_by_analogy": true}], "energy_above_that_mixture_meV_per_atom": 38}, "notes_on_the_results": {"notes": ["Through its 2 Se and 4 S, Zr shares edges with 7 Zr, and corners with 4 Zr (Zr–S/Se–Zr 176 to 180°).", "The formation energy is relative to ω-Zr (lower in r²SCAN than its usual form), trigonal Se and orthorhombic S₈.", "The relaxed crystal is itself among the listed phases, one from Alexandria.", "No lower state came from starting with parallel or opposed spins."]}, "run_times": {"relaxation_and_ground_state": ["The learned potential PET-MAD, first guess at the structure, which DFT may not use (10 atoms): 15 s on 4 vCPUs (AMD EPYC).", "r²SCAN single point, 2 runs (10 atoms): 16 s (48 k-points, spin-polarised) and 17 s (180 k-points, light settings) on 4 vCPUs (Intel Xeon).", "r²SCAN single point, 9 runs: from 10 s to 24 s (both of those: 10 atoms, 180 k-points, spin-polarised, light settings) on 16 vCPUs (Intel Xeon), summing to 2.5 min.", "r²SCAN relaxation (10 atoms, 192 k-points, 6 steps): 25 s on 16 vCPUs (Intel Xeon).", "r²SCAN single point with band energies (10 atoms, 6×6×6 k-mesh, bands at 302 k-points): 38 s on 16 vCPUs (Intel Xeon).", "Together these used 59 vCPU-minutes."]}}